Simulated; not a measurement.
{"formula": "BaGdAgSe2S", "space_group": "Cmcm", "property": "effective masses", "method": {"name": "r²SCAN+rVV10 without spin–orbit coupling or phonons, as the bare bands' conductivity masses, averaged over each edge's carriers at 300 K", "program": "The DFT code and BoltzTraP2 26.3.1", "known_error": "We have no test on magnets, whose masses depend strongly on the functional."}, "notes": ["A carrier's mass is the harmonic mean over directions.", "The distance to the next band is the least at one k-point, among the states within 0.1 eV of the edge.", "Spin–orbit coupling on its heavy atoms can change the masses markedly.", "The moments are held in their order, which a real crystal may have lost at 300 K. Another order, even of nearly the same energy, can halve or double a heavy mass.", "The remaining notes are on the crystal's structure and ground state.", "The gap in r²SCAN+rVV10 is typically 20 to 30% too narrow, by our tests.", "r²SCAN+rVV10 can choose the wrong magnetic order, or give one to a crystal that really has none."], "structure": {"cell": {"a": 4.24, "b": 13.964, "c": 10.488}, "sites": [["Ag", "4c", 0, 0.4722, 0.25], ["Ba", "4c", 0, 0.741, 0.25], ["Gd", "4a", 0, 0, 0], ["Se", "8f", 0, 0.3603, 0.0507], ["S", "4c", 0, 0.0738, 0.25]], "relaxed_in": "r²SCAN+rVV10", "starting_structure": "a calculated one from the Open Quantum Materials Database"}, "values": {"electron_mass_mₑ": 0.7, "electron_masses_by_direction_mₑ": {"along a": 0.47, "along b": 0.82, "along c": 1.1}, "electron_density_of_states_mass_mₑ": 0.72, "effective_density_of_conduction_states_at_300_K_per_cm3": 1.5e+19, "distance_to_the_next_conduction_band_of_its_spin_eV": 0.3, "hole_mass_mₑ": 0.75, "hole_masses_by_direction_mₑ": {"along a": 0.45, "along b": 0.93, "along c": 1.5}, "hole_density_of_states_mass_mₑ": 0.78, "effective_density_of_valence_states_at_300_K_per_cm3": 1.7e+19, "distance_to_the_next_valence_band_of_its_spin_eV": 0.04}, "ground_state": {"method": "r²SCAN+rVV10", "program": "dft", "energy_above_hull_meV_per_atom": 0, "magnetic_order": "antiferromagnetic"}, "notes_on_the_results": {"notes": ["The magnetic cell is twice as large as the crystal's primitive cell. That folds the bands, so the next band can be the same one, brought from another wavevector."]}, "run_times": {"this_property": ["r²SCAN+rVV10 single point with band energies, 8 runs (24 atoms, 72 k-points, spin-polarised): from 1.8 min (bands at 205 k-points) to 5.6 min (bands at 160 k-points) on 16 vCPUs, summing to 29 min.", "BoltzTraP2, band interpolation and Boltzmann transport (24 atoms, 12 bands, 572 irreducible k-points): 12 s on 4 vCPUs (Intel Xeon).", "Together these used 7.7 vCPU-hours."]}}